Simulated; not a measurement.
{"film": "W", "face": "W(110)", "precursor": "WBr5", "co_reactants": ["CH3OH"], "about": "A calculated cycle of thermal atomic layer deposition (ALD), in growth on one face of the film itself, so it says nothing of nucleation on another material. Its values are calculated, and use a measurement only where they say so. The precursor and the process may never have been tried, and volatility wasn't calculated. * marks an adsorbed species, (g) a gas and (s) a solid. Formulas show which atoms are joined, and no multiple bonds.", "caveat": "In rev-vdW-DF2's tests of this slab with Cl, CO and an adatom, a finer k-mesh than the energies' moved an energy of adsorption by up to 0.04 eV (2.1%), a wider cell (where the site was the same) by 0.010 eV (0.5%), and more held layers by 0.02 eV (0.8%), where the percentages are of those energies' mean size.", "series": ["Thermal ALD on W(110) with CH3OH, in which the metal's precursor changes", "Thermal ALD on W(110) from WBr5, in which the co-reactant changes", "Thermal ALD from WBr5 and CH3OH, in which the film or its face changes"], "conditions": "WBr5 at 10 Pa for 2 s, then CH3OH at 100 Pa for 10 s, each followed by 5 s in vacuum.", "method": {"slab": "The slab was cut from the crystal at rev-vdW-DF2's lattice (a = 3.172 Å), and is 6.7 Å thick, with its lowest 50% of atoms held.", "dft": "Plane-wave PAW DFT in our DFT code. Each adsorbed fragment and each step was calculated alone on a slab about 11 to 14 Å wide. Learned potentials proposed poses and paths, and rev-vdW-DF2 gave the structures and the adsorbates' harmonic vibrations. r²SCAN+rVV10, optB88-vdW and RPBE are single points on those. optB88-vdW is close kin to rev-vdW-DF2, so their agreement shows little. RPBE has no dispersion, and can leave a molecule unbound on those structures, which acts as a false barrier to its landing, so its kinetics means little for bulky precursors.", "network": "The steps were listed by rule: the loss of each ligand, the scissions of small fragments, chosen transfers of H and of ligands, and the ways to volatile products. A step outside that list may be faster. A metal complex or silane that any of our cycles doses is taken only in the pose in which it lands, even where a step makes it on the face. Some have a form that is lower by 0.2 to about 2 eV, so such a step can be far too slow. No step here joins C* to C2*, which can matter. ", "rates": "Harmonic transition-state theory, on the adsorbates' own modes less a saddle's lowest, with those under 50 cm⁻¹ raised to that, and ideal gases with their full entropy. There's no tunnelling, and equivalent paths count once. Diffusion and a molecule's landing in its adsorbed state are assumed to have no barrier. An atom joins or leaves a solid, with no barrier, as a bare adatom. On a flat face a lone one usually lies well above the solid, so the last ligand may leave more easily at a real step or island. A metal atom can also do so with one of the face's O, as at a kink, and in a further run with one halogen. Either can give etching, which may or may not be real. Where DFT's layers of a compound film's own elements, or of Al or Zn, gather into islands, atoms also pass straight between those and the solids, which can speed etching as well as growth, though a step's values are a lone adatom's. Other atoms first have to leave theirs.", "simulation": "Our own mean-field rate equations, with 15 sites a nm² and nothing fitted to measurements, ran from the clean face for up to 100 cycles. Residues can go on building up for thousands, so even a growth that isn't marked as still changing may later fall, or stop. By-products never return, one with a metal, Si or B but no C or H leaves no faster than its vapour pressure in that functional allows (where it isn't also a reactant, and the calculated solids and 100 Pa of O2 can make it up; RPBE's is often many powers of ten above the others', and can give false etching), and the face keeps its structure. In a cycle, residues stay on top and block the face, and a solid that their chemical potentials favour is only noted. The precursor was also run by itself, on the steps that all its cycles on this face share, and once more with its metal's carbides, nitrides, oxides and phosphides free to grow and one atomic layer of the film within reach. Any carbon of its own can also become graphite, with no barrier, in a third such run, and in no other. In those three its own O, and its N except on a nitride, are crowded as its other fragments are. No other solid has a surface of its own, so the model can miss the growth of an oxide that ends a real window. The cycles ended sooner only where they repeated exactly, or were very slow to integrate. Any others are marked as still changing if their deposit varied by over 5% plus 0.005 atoms a nm² in the last 30, unless they swing. A swing's mean can depend on the time steps. Bare foreign adatoms that are under 1e-20 a site name no solid, unless the face also holds islands of them, or bare carbon chains. A gas whose solids weren't calculated is assumed to have another halide's vapour pressure: WBr3 takes WCl3's, WBr4 takes WCl4's, WOBr4 takes WOCl4's, WOBr3 takes WOCl3's, WOBr2 takes WOCl2's, WO2Br2 takes WO2Cl2's, WOBr takes WOCl's and WO2Br takes WO2Cl's. In rev-vdW-DF2 at 300 °C, 37 pairs of one metal's like chlorides, bromides and iodides, of which at least one was under 100 Pa, differed by a mean 0.8 powers of ten (6% of the free energy of vaporisation), and Mo's and Rh's fluorides by up to 4.", "crowding": "A fragment's binding weakens as in DFT's layers of it, or of one with the same two or more atoms other than H, and steeply beyond the densest, which a small cell can make too sharp for a large ligand. Any other, and NH3, is raised by the layer's spreading pressure times its van der Waals footprint, and if it's volatile by at most its binding. Any attraction in DFT's layers is left out, unless single atoms gather into islands. A gas with a calculated vapour pressure counts as volatile above 1e-4 Pa, a sharp switch that can itself start or stop the growth. Only this cycle's own layers lend their curves, so another cycle on this face may crowd the same fragment differently. A molecule that may lie on top of the layer takes almost no room, so one that evaporates slowly can pile up past a layer. A metal complex's saddle is raised as its reactants are, and any other by the mean of its two sides. There are no hydrogen bonds between unlike species, so NH3 and H2O are hindered too much. In 5678 of our rev-vdW-DF2 calculations of a fragment or a saddle in a layer of another, made after this rule was chosen, the mean rise was 0.52 eV, and 0.80 eV by this rule, whose mean error was 0.50 eV (77% of the rises' mean size). 40% of those layers were of O, CO, Cl or F, and 75% on pure metals. A full layer can jam, since a step's products need their whole size in it, which can give a false lack of growth. Growth can be very sensitive to those sizes: making one residue 7% smaller cut one cycle's a hundredfold, and giving fragments that differ only in H their own sizes, in place of one, moved some onsets by over 200 K, in several functionals alike. The model also assumes that H crowds only H, that bare metal atoms crowd only each other, that a co-reactant's own O, N, halogen, Si, B, Al or Zn species crowd only each other (but for O beside a halide or oxide precursor), and that all the rest crowd each other. In DFT's layers those groups do crowd each other. The assumption stands in for a real layer's defects and for reactions on top of it, so the groups' amounts can add up to more than a real face holds. One further run has a single group."}, "checks_against_measurements": ["This model missed our pass mark against published processes (70% of each outcome right, and temperatures within 50 K, better than guessing their median and 75% in order). So did an earlier version, whose cases guided its changes. It ran at its own doses, on flat faces, and is fitted to no case, but wasn't built blind to any. Growth counted, self-limited or not, at any temperature that the paper tried, unless one foreign solid stayed favoured. The figures are rev-vdW-DF2's. Its new cases are too few for a pass. Of 6 processes that grew the metal, it grew it in 3, but all of those are just old cases with one more dose. In 6 that grew an oxide or a nitride, it grew no metal, but nothing else either. For 7 precursors, its temperatures of decomposition were a mean 219 K from the published ones (42% of the absolute temperature; +162 K with its sign), or 120 K (23%; +40 K) if their carbon can become graphite, against 85 K for guessing their median. Many of the published ones are only upper bounds, and one is disputed. On the old cases, which are no test of the changes, it grew the metal in 19 of the 24 that did (RPBE in 4, and rev-vdW-DF2 in 2 if every adsorbate crowds every other), and wrongly in 3 of the 11 that didn't. It was off by 78 K (16%; +58 K) in 18 lowest reported temperatures of growth, against 47 K for guessing, and by 267 K (50%; +255 K) in 8 of decomposition, or 126 K (24%; +37 K) with graphite, against 86 K. Temperatures outside 50 to 650 °C count as those ends, and without graphite 9 of the 15 precursors didn't decompose below 650 °C. Most of the processes that grew the metal burn the ligands of Ru, Rh or Ir, and none confirms the model's growth from a chloride, or of a silicide or an aluminide.", "The model also missed our pass mark on published processes for Co, Cu, Ni, Pt, W and four nitrides, with no silicide or aluminide among them. They were listed beforehand, but the model was then changed after runs on closely related cycles, and a few weren't calculated. In rev-vdW-DF2 it grew the metal in 13 of 15 that did (7 if every adsorbate crowds every other, and 4 in RPBE), though two of those were only a Cu precursor's own decomposition. The count stayed at 13 until more of nitrogen's steps were added, which made it 14, but that came after these results had been seen, so the gain is no test. It grew the metal in just 2 of 12 more that had been set aside as poorer tests. It grew a conducting nitride in 2 of 10 that did, and only from 450 °C. Of 28 that gave an oxide, another nitride or nothing, it wrongly grew the conductor in 11 (4 with that crowding), and nothing in 14. With O₂ or O₃ as the only co-reactant, all 12 processes of Co, Cu, Ni and W really gave oxides, but it gave the metal in 7. It was off by a mean 122 K (23% of the absolute temperature; +89 K with its sign) in 11 lowest reported temperatures of growth, most of all on the nitrides, against 79 K for guessing their median. In 11 temperatures of decomposition, many only bounds and none on Cu or Ni, it was off by 264 K (51%; +264 K), or 135 K (26%; +84 K) with graphite, against 66 K. Those figures count as 650 °C the 2 that didn't grow below that, and the 7 that didn't decompose (1 with graphite).", "Against the tabulated enthalpies of 26 whole reactions of 12 precursors (halides, carbonyls and RuO₄), for each molecule of precursor, the mean absolute error was 1.57 eV (47% of the mean size) in rev-vdW-DF2, 1.59 (47%) in r²SCAN+rVV10, 1.94 (57%) in optB88-vdW and 1.76 (52%) in RPBE. Every one was too far uphill in every method, so the methods' spread doesn't show this error. VASP repeated three of them in all but RPBE, and was a further 0.05 to 0.36 eV uphill (2% to 13% of the error). In rev-vdW-DF2, 93 differences between them of over 0.3 eV (5.1 on average) were 15% off, and 95% had the right sign. So rev-vdW-DF2 missed our pass mark (0.5 eV and 15%). For 3 that burn two precursors' ligands, the mean absolute error was 5.53 eV (8.9% of the mean size) in rev-vdW-DF2, 4.46 (7.1%) in r²SCAN+rVV10, 5.67 (9.1%) in optB88-vdW and 4.88 (7.8%) in RPBE. So rev-vdW-DF2 missed our pass mark (the same).", "Against 15 barriers of small molecules on Ru, Rh, Ir and NiAl, derived from measurements (three are those of functionals that match molecular beams, one of them RPBE), the mean absolute error was 0.41 eV (46% of the mean size) in rev-vdW-DF2, 0.50 (55%) in r²SCAN+rVV10, 0.35 (39%) in optB88-vdW and 0.16 (18%) in RPBE. On average rev-vdW-DF2 put the 7 from the gas 0.56 eV (77%) too low, the 5 splittings on the surface 0.29 eV (31%) too low and the 3 recombinations 0.28 eV (22%) too high. In rev-vdW-DF2, 29 differences between them of over 0.2 eV (0.87 on average) were 58% off, and 86% had the right sign. So rev-vdW-DF2 missed our pass mark (0.2 eV and 25%, with differences under 50% off and 85% right in sign). RPBE met it. Trends between faces are barely tested. No measured case had a halogen, a precursor or a large ligand, or was on Mo or a silicide.", "Against 9 binding energies of H, O and small molecules on Ru, Rh and Ir, derived from measurements, the mean absolute error was 0.33 eV (29% of the mean size) in rev-vdW-DF2, 0.49 (43%) in r²SCAN+rVV10, 0.33 (29%) in optB88-vdW and 0.29 (25%) in RPBE. In rev-vdW-DF2, all of them were too strong. RPBE's error is mostly that of NH₃ and two alkanes, which it binds too weakly or not at all. In rev-vdW-DF2, 7 differences between them of over 0.2 eV (0.61 on average) were 25% off, and 100% had the right sign. So rev-vdW-DF2 missed our pass mark (0.2 eV and 25%, with differences under 50% off and 85% right in sign). Trends between faces are barely tested. No measured case had a halogen, a precursor or a large ligand, or was on Mo or a compound."], "this_network": {"fragments": 50, "steps": {"with a saddle": 72, "with no saddle on their lowest proposed path": 4, "with an estimated top": 3, "dropped, since a fragment of theirs falls apart by itself": 3}, "layers": 11}, "how_steps_are_given": "Each functional's list is the reaction energy and the barrier (electronic, in eV), and log10 of the rate constant per second at 200, 300 and 400 °C. All are for the bare face, and count from reactants that lie apart, so crowding changes them. A rate is the constant times each reactant's coverage, and a landing's is for one site at its dose's pressure. The bonds and the prefactor are rev-vdW-DF2's, and the prefactor goes with the electronic barrier at 300 °C. The lists of fastest steps rank only scissions, chosen transfers and desorption, and not additions or most other reverse steps, which may be faster.", "cycle": {"simulation": "rev-vdW-DF2's at 400 °C", "outcome": "no growth of W, with solid C favoured", "route": "A closed route for one unit of film, which doesn't run at any useful rate. It's pieced together from the commonest steps in any of that simulation's cycles, with a preference for taking up a co-reactant and for ordinary by-products.", "net": {"reaction": "WBr5(g) + 5/4 CH3OH(g) → W(s) + 5/4 CO(g) + 5 HBr(g)", "electronic energy, and free energy at 200, 300 and 400 °C with each gas at 1 bar, in eV": {"rev-vdW-DF2": [2.89, -0.26, -0.79, -1.31], "r²SCAN+rVV10": [3.23, 0.09, -0.44, -0.96], "optB88-vdW": [3.15, 0.01, -0.52, -1.04], "RPBE": [2.55, -0.6, -1.13, -1.65]}, "agreement": "The functionals agree on the sign at 300 °C, where they differ by up to 0.69 eV, or 96% of its mean size.", "by_other_methods": {"about": "Enthalpy at 298 K, partly from measurement. The gases and the solid's free atoms are in each method, in Gaussians, with rev-vdW-DF2's vibrations. The atoms condense by their elements' measured enthalpies of sublimation (CRC Handbook, 2000), and a compound forms from its elements in rev-vdW-DF2. It has no spin–orbit coupling, whose lowering of a heavy atom would put deposition further downhill. No rate or simulation uses it. Against the tabulated enthalpies of 12 reductions of gaseous halides and oxides by H₂, the mean absolute error was 0.46 eV (20% of the mean size) in ωB97M-V, 0.55 (23%) in ωB97M(2) and 0.35 (15%) in CCSD(T). So ωB97M-V missed our pass mark (0.5 eV and 15%). On the 26 reactions by which the slabs' methods were checked, the mean absolute error was 0.72 eV (21% of the mean size) in ωB97M-V, 0.85 (25%) in ωB97M(2) and 0.32 (9.4%) in CCSD(T). On the 3 that burn ligands, the mean absolute error was 1.68 eV (2.7% of the mean size) in ωB97M-V, 1.68 (2.7%) in ωB97M(2) and 0.32 (2.1%) in CCSD(T) (on the 1 that gave a value). No scored case had Rh or Ir.", "enthalpy_at_25_°C_eV": {"CCSD(T)": 1.38, "ωB97M-V": 1.09, "ωB97M(2)": 1.89}}}, "doses": [{"dose": "WBr5", "sum": "WBr5(g) → W(s) + 5 Br*", "steps": [{"step": "WBr5(g) → WBr5*", "rev-vdW-DF2": [-6.15, 0.0, 3.5, 3.5, 3.4], "r²SCAN+rVV10": [-6.75, 0.0, 3.5, 3.5, 3.4], "optB88-vdW": [-5.93, 0.0, 3.5, 3.5, 3.4], "RPBE": [-3.9, 0.0, 3.5, 3.5, 3.4]}, {"step": "WBr5* → WBr2* + 3 Br*, with no saddle by assumption", "note": "Many starts of WBr5* fell apart as they relaxed on the learned potential PET-MAD, so the simulation lets it split and rejoin with no saddle, beside any path that has one. DFT didn't test that.", "reaction_energy_eV": {"rev-vdW-DF2": -2.55, "r²SCAN+rVV10": -2.72, "optB88-vdW": -2.51, "RPBE": -2.64}}, {"step": "WBr2* → WBr* + Br*", "rev-vdW-DF2": [0.02, 0.46, 7.9, 8.7, 9.3], "r²SCAN+rVV10": [-0.11, 0.44, 8.1, 8.9, 9.5], "optB88-vdW": [0.03, 0.49, 7.5, 8.4, 9.1], "RPBE": [-0.17, 0.55, 7.0, 8.0, 8.7], "bonds_at_the_saddle": "W–Br 2.93 Å", "log10_prefactor": 12.8}, {"step": "WBr* → W* + Br*", "rev-vdW-DF2": [-0.19, 0.23, 10.0, 10.4, 10.7], "r²SCAN+rVV10": [-0.2, 0.29, 9.4, 9.9, 10.3], "optB88-vdW": [-0.12, 0.26, 9.7, 10.2, 10.5], "RPBE": [0.14, 0.54, 6.8, 7.7, 8.4], "bonds_at_the_saddle": "W–Br 2.94 Å", "log10_prefactor": 12.5}, {"step": "W* → W(s)", "reaction_energy_eV": {"rev-vdW-DF2": -1.3, "r²SCAN+rVV10": -1.36, "optB88-vdW": -1.22, "RPBE": -1.2}}]}, {"dose": "CH3OH", "sum": "5/4 CH3OH(g) + 5 Br* → 5/4 CO(g) + 5 HBr(g)", "steps": [{"step": "CH3OH(g) → CH3OH*", "times": "5/4", "rev-vdW-DF2": [-0.9, 0.0, 5.2, 5.1, 5.1], "r²SCAN+rVV10": [-1.05, 0.0, 5.2, 5.1, 5.1], "optB88-vdW": [-0.92, 0.0, 5.2, 5.1, 5.1], "RPBE": [-0.32, 0.0, 4.8, 4.4, 4.2]}, {"step": "CH3OH* → CH3O* + H*", "times": "5/4", "rev-vdW-DF2": [-1.48, 0.32, 10.9, 11.2, 11.4], "r²SCAN+rVV10": [-1.67, 0.31, 10.9, 11.2, 11.4], "optB88-vdW": [-1.46, 0.37, 10.3, 10.7, 11.0], "RPBE": [-1.22, 0.47, 9.3, 9.9, 10.3], "bonds_at_the_saddle": "O–H 1.19 Å", "log10_prefactor": 14.0}, {"step": "CH3O* → HCHO* + H*", "times": "5/4", "rev-vdW-DF2": [-0.39, 0.85, 5.1, 6.4, 7.3], "r²SCAN+rVV10": [-0.58, 0.86, 5.0, 6.3, 7.3], "optB88-vdW": [-0.25, 0.93, 4.2, 5.7, 6.7], "RPBE": [-0.3, 0.9, 4.5, 5.9, 6.9], "bonds_at_the_saddle": "C–H 1.50 Å", "log10_prefactor": 13.9}, {"step": "HCHO* → HCO* + H*", "times": "5/4", "rev-vdW-DF2": [-0.59, 0.33, 10.6, 11.0, 11.4], "r²SCAN+rVV10": [-0.68, 0.34, 10.5, 11.0, 11.4], "optB88-vdW": [-0.57, 0.37, 10.2, 10.7, 11.1], "RPBE": [-0.58, 0.35, 10.4, 10.9, 11.3], "bonds_at_the_saddle": "C–H 1.61 Å", "log10_prefactor": 14.0}, {"step": "HCO* → CO* + H*", "times": "5/4", "rev-vdW-DF2": [-0.02, 0.92, 5.1, 6.6, 7.7], "r²SCAN+rVV10": [-0.12, 0.94, 4.9, 6.5, 7.6], "optB88-vdW": [0.01, 0.96, 4.6, 6.2, 7.4], "RPBE": [-0.18, 0.79, 6.4, 7.7, 8.7], "bonds_at_the_saddle": "C–H 1.45 Å", "log10_prefactor": 14.7}, {"step": "CO* → CO(g)", "times": "5/4", "rev-vdW-DF2": [2.05, 2.05, -5.1, -1.4, 1.2], "r²SCAN+rVV10": [2.33, 2.33, -8.1, -3.9, -1.0], "optB88-vdW": [1.95, 1.95, -4.0, -0.5, 1.9], "RPBE": [1.52, 1.52, 0.5, 3.2, 5.1], "log10_prefactor": 16.6}, {"step": "Br* + H* → HBr*", "times": "5", "rev-vdW-DF2": [2.5, 2.52, -13.0, -8.4, -5.1], "r²SCAN+rVV10": [2.79, 2.8, -16.0, -10.8, -7.1], "optB88-vdW": [2.44, 2.51, -12.9, -8.2, -5.0], "RPBE": [2.34, 2.49, -12.7, -8.1, -4.8], "bonds_at_the_saddle": "Br–H 1.53 Å", "log10_prefactor": 13.8}, {"step": "HBr* → HBr(g)", "times": "5", "rev-vdW-DF2": [0.45, 0.45, 10.1, 10.8, 11.3], "r²SCAN+rVV10": [0.53, 0.53, 9.3, 10.1, 10.7], "optB88-vdW": [0.45, 0.45, 10.0, 10.7, 11.2], "RPBE": [0.0, 0.0, 13.0, 13.1, 13.1], "log10_prefactor": 14.7}]}]}, "competing_reactions": {"fastest_steps_of_each_reactant_and_ligand": {"WBr5*": [{"step": "WBr5* → WBr2* + 3 Br*, with no saddle by assumption", "values": "as above"}, {"step": "WBr5* → WBr4* + Br*", "note": "In DFT further bonds parted beyond its top.", "rev-vdW-DF2": [-1.13, 0.02, 12.1, 12.1, 12.1], "r²SCAN+rVV10": [-1.24, 0.02, 12.1, 12.1, 12.1], "optB88-vdW": [-1.11, 0.03, 12.0, 12.0, 12.1], "RPBE": [-1.01, 0.05, 11.8, 11.9, 12.0], "bonds_at_the_saddle": "W–Br 2.79 Å", "log10_prefactor": 12.3}, {"step": "WBr5* → WBr5(g)", "rev-vdW-DF2": [6.15, 6.15, -46.5, -35.2, -27.4], "r²SCAN+rVV10": [6.75, 6.75, -52.9, -40.5, -31.9], "optB88-vdW": [5.93, 5.93, -44.2, -33.3, -25.8], "RPBE": [3.9, 3.9, -22.5, -15.5, -10.6], "log10_prefactor": 18.8}], "CH3OH*": [{"step": "CH3OH* → CH3O* + H*", "values": "as above"}, {"step": "CH3OH* → CH3OH(g)", "rev-vdW-DF2": [0.9, 0.9, 7.2, 8.7, 9.7], "r²SCAN+rVV10": [1.05, 1.05, 5.6, 7.4, 8.6], "optB88-vdW": [0.92, 0.92, 7.0, 8.5, 9.6], "RPBE": [0.32, 0.32, 13.0, 13.1, 13.1], "log10_prefactor": 16.6}, {"step": "CH3OH* → CH2OH* + H*", "rev-vdW-DF2": [-0.6, 0.72, 5.8, 6.8, 7.6], "r²SCAN+rVV10": [-0.8, 0.72, 5.8, 6.9, 7.6], "optB88-vdW": [-0.48, 0.82, 4.7, 6.0, 6.9], "RPBE": [-0.35, 0.91, 3.8, 5.2, 6.2], "bonds_at_the_saddle": "C–H 1.46 Å", "log10_prefactor": 13.2}]}, "the_precursor_alone": {"about": "One dose and purge of the precursor on the clean face at 400 °C, in rev-vdW-DF2's simulation.", "gases_given_off_less_taken_up_per_nm2": {"WBr5(g)": -1800, "WBr4(g)": 1800, "Br2(g)": 890, "Br(g)": 0.23}, "left_on_each_nm2": {"Br*": 8.7}, "doubt": "For its gases to leave at 400 °C, the model's crowding has to weaken their binding: WBr4's by at least 3.2 eV, Br2's by at least 3.0 eV and Br's by at least 1.8 eV. On a real face they may stay, or react in another way.", "one_of_its_routes": "WBr5(g) → WBr4(g) + 1/2 Br2(g)", "steps": [{"step": "WBr5(g) → WBr5*", "values": "as above"}, {"step": "WBr5* → WBr4* + Br*", "values": "as above"}, {"step": "WBr4* → WBr4(g)", "rev-vdW-DF2": [5.88, 5.88, -43.3, -32.6, -25.1], "r²SCAN+rVV10": [6.17, 6.17, -46.4, -35.1, -27.2], "optB88-vdW": [5.68, 5.68, -41.2, -30.8, -23.6], "RPBE": [3.65, 3.65, -19.6, -13.0, -8.4], "log10_prefactor": 19.1}, {"step": "2 Br* → Br2(g)", "times": "1/2", "note": "No minimum was found for Br2*, whose pieces stand for it.", "rev-vdW-DF2": [5.32, 5.32, -40.1, -30.3, -23.5], "r²SCAN+rVV10": [5.9, 5.9, -46.3, -35.5, -27.9], "optB88-vdW": [5.25, 5.25, -39.3, -29.7, -23.0], "RPBE": [4.37, 4.37, -29.9, -22.0, -16.4], "log10_prefactor": 16.4}]}, "by_thermodynamics": {"about": "Each reactant's most favourable overall reaction by itself or with the film, whatever its rate, among the calculated solids and this network's gases, by rev-vdW-DF2's free energy at 300 °C.", "WBr5": "none", "CH3OH": {"reaction": "1.362 W(s) + CH3OH(g) → 0.02128 W17O47(s) + WC(s) + 2 H2(g)", "electronic energy, and free energy at 200, 300 and 400 °C with each gas at 1 bar, in eV": {"rev-vdW-DF2": [-1.29, -1.99, -2.04, -2.11], "r²SCAN+rVV10": [-1.2, -1.9, -1.96, -2.02], "optB88-vdW": [-1.41, -2.11, -2.16, -2.23], "RPBE": [-0.6, -1.29, -1.35, -1.41]}, "agreement": "The functionals agree on the sign at 300 °C, where they differ by up to 0.81 eV, or 43% of its mean size."}}, "decomposition_in_the_gas": {"method": "Single points in Gaussian bases in our DFT code, on PBE0-D3(BJ) structures, for the single steps that a search with the learned potential OrbMol-v2 found likeliest. Saddles have transition-state theory's rates, and bonds that break without one a ceiling, from rejoining at every collision. The rates are for 10 Pa of the vapour in 100 Pa of N2, and are forward ones alone, so less is lost where the products rejoin. Surfaces, chains and routes of several steps aren't counted, and can be far faster. Against 5 measured rates of silanes' and aluminium alkyls' eliminations at high pressure, the rates were off by a mean factor of 18.1 in ωB97M-V, 19.8 in PBE0-D3(BJ) and 86.0 in r²SCAN-D4. As free-energy barriers, in ωB97M-V, 8 differences between them of over 0.2 eV (0.68 on average) were 29% off, and 100% had the right sign. So ωB97M-V missed our pass mark (tenfold, with differences under 50% off and 85% right in sign). No transition metal's rate was checked, nor the slowing at low pressure. These rates aren't in the simulation.", "WBr5": {"fastest_at_400_°C": "WBr5 → WBr4 + Br", "log10 of a ceiling on the calculated channels' forward rate per second at 200, 300 and 400 °C": {"ωB97M-V": [-2.6, 0.2, 1.9], "PBE0-D3(BJ)": [-5.3, -1.8, 0.4], "r²SCAN-D4": [-6.3, -2.6, -0.2], "ωB97M(2)": [-5.9, -2.2, 0.1], "CCSD(T)": [-4.8, -1.4, 0.7]}}, "CH3OH": {"fastest_at_400_°C": "CH3OH → CH3 + OH", "log10 of a ceiling on the calculated channels' forward rate per second at 200, 300 and 400 °C": {"ωB97M-V": [-27.2, -20.1, -15.0], "PBE0-D3(BJ)": [-26.3, -19.3, -14.4], "r²SCAN-D4": [-24.5, -17.9, -13.2], "ωB97M(2)": [-27.5, -20.3, -15.2], "CCSD(T)": [-26.8, -19.7, -14.8]}}}}, "simulated_growth": {"about": "Simulated every 25 °C. Growth is the metal's atoms a nm² in the last cycle, and counts from 0.15. It's unlimited, as in chemical vapour deposition, if it's over 30 or if a dose of the precursor by itself still deposits over a quarter as much after 200 to 1,900 s of it, on the shared steps, which lack any traps or routes that this cycle's add. That deposit may then still be changing, by tenfold or more. What one reactant deposits otherwise is named at about that share, and etching is a net loss of the metal. Such rates assume an endless supply of gas. Self-limited growth needn't be saturated, since the cycle may clear the residues that stop a reactant by itself. A window is where growth is self-limited, the metal's share of the deposit is within 9 at.% of the film's, the precursor doesn't go on depositing with its residues, and no foreign solid is named. One is named only if it's favoured at the end of every dose (in unlimited growth, of the precursor's), among the elements and the incomplete set of compounds, nearly all binary, that were calculated. The face also has to hold over one atom a nm² of each of its foreign elements, even if only in whole ligands, so a solid may be favoured within a window too. Of several, the one that gains most for each of its atoms is named, though another may be more stable. All four functionals put every checked deposition from a halide, a carbonyl or RuO4 too far uphill, by about half of its enthalpy's mean size, so a lack of growth, or etching, may be false even where they agree.", "doubt": "WBr4 (which is assumed to be as volatile as WCl4) leaves as fast as its vapour pressure in the model allows at 150 °C in rev-vdW-DF2; 200 °C in optB88-vdW. That rate is an upper bound, and the pressure can be several powers of ten off, so any etching, onset or end of growth there is unsure. Up to 400 °C the film is etched as WBr4 (which is assumed to be as volatile as WCl4) in only some functionals (375 to 400 °C in RPBE), so that may be their error.", "rev-vdW-DF2": {"outcomes": {"50 to 275 °C": "no growth of W", "300 to 550 °C": "no growth of W, with solid C favoured", "575 to 625 °C": "no growth of W, with solid WC favoured", "650 °C": "etching, with solid WC favoured"}, "°C": [100, 150, 200, 250, 300, 350, 400], "W in a cycle": [0, 0, 0, 0, 0, 0, 0], "W from the precursor alone": [0, 0, 0, 0, 0, 0, 0], "still_changing_in_the_last_cycle": "500, 575 and 625 to 650 °C", "at_400_°C_where_the_cycles_give_no_growth": {"left_on_each_nm2": {"O*": 5.8, "C2*": 4.1, "Br*": 0.067}}}, "r²SCAN+rVV10": {"outcomes": {"50 to 325 °C": "no growth of W", "350 to 550 °C": "no growth of W, with solid C favoured", "575 to 650 °C": "no growth of W, with solid WC favoured"}, "°C": [100, 150, 200, 250, 300, 350, 400], "W in a cycle": [0, 0, 0, 0, 0, 0, 0], "W from the precursor alone": [0, 0, 0, 0, 0, 0, 0], "still_changing_in_the_last_cycle": "650 °C", "at_400_°C_where_the_cycles_give_no_growth": {"left_on_each_nm2": {"O*": 6.2, "C2*": 3.1, "Br*": 0.99}}}, "optB88-vdW": {"outcomes": {"50 to 250 °C": "no growth of W", "275 to 575 °C": "no growth of W, with solid C favoured", "600 °C": "etching, with solid C favoured", "625 to 650 °C": "etching, with solid WC favoured"}, "°C": [100, 150, 200, 250, 300, 350, 400], "W in a cycle": [0, 0, 0, 0, 0, 0, 0], "W from the precursor alone": [0, 0, 0, 0, 0, 0, -0.069], "still_changing_in_the_last_cycle": "475 and 575 to 650 °C", "at_400_°C_where_the_cycles_give_no_growth": {"left_on_each_nm2": {"C2*": 5.0, "O*": 3.9, "Br*": 0.12}}}, "RPBE": {"outcomes": {"50 to 350 °C": "no growth of W", "375 to 400 °C": "etching", "425 to 650 °C": "etching, with solid WC favoured"}, "°C": [100, 150, 200, 250, 300, 350, 400], "W in a cycle": [0, 0, 0, -0.006, -0.02, -0.1, -1.4], "W from the precursor alone": [0, 0, 0, 0, -0.015, -0.1, -1.5], "still_changing_in_the_last_cycle": "450 to 600 °C", "at_350_°C_where_the_cycles_give_no_growth": {"left_on_each_nm2": {"Br*": 6.7}}}, "rev-vdW-DF2, if every adsorbate crowds every other": {"50 to 350 °C": "no growth of W", "375 to 600 °C": "no growth of W, with solid WC favoured", "625 to 650 °C": "etching, with solid WC favoured"}, "rev-vdW-DF2, if a metal atom can join or leave the film with one halogen, as at a kink": {"50 to 275 °C": "no growth of W", "300 to 550 °C": "no growth of W, with solid C favoured", "575 to 600 °C": "no growth of W, with solid WC favoured", "625 to 650 °C": "etching, with solid WC favoured"}}, "one_simulated_cycle": {"about": "Cycle 100 of rev-vdW-DF2's simulation at 400 °C, on each nm². Only the largest amounts are given.", "doses": [{"dose": "WBr5", "gases_given_off_less_taken_up": {"WBr4(g)": 180, "WBr5(g)": -180, "Br2(g)": 91, "Br(g)": 0.071, "CO(g)": 0.018}, "left_after_its_purge": {"O*": 5.8, "C2*": 4.1, "Br*": 0.09}}, {"dose": "CH3OH", "gases_given_off_less_taken_up": {"H2(g)": 1.2, "CH3OH(g)": -0.62, "CO(g)": 0.54, "HCHO(g)": 0.07, "Br2(g)": 0.01}, "left_after_its_purge": {"O*": 5.8, "C2*": 4.1, "Br*": 0.067}}]}, "simulated_window_up_to_400_°C": {"rev-vdW-DF2": "none", "r²SCAN+rVV10": "none", "optB88-vdW": "none", "RPBE": "none", "agreement": "No functional has one.", "rev-vdW-DF2, if every adsorbate crowds every other": "none", "rev-vdW-DF2, if a metal atom can join or leave the film with one halogen, as at a kink": "none"}}